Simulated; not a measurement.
{"formula": "CaIrPdGe2", "space_group": "I-4m2", "property": "optical response and colour of a metal", "method": {"name": "r²SCAN", "program": "dft", "known_error": "In our tests on 21 metals, its reflectance near 633 nm missed the measured one by 4 percentage points in the median, but by 19 to 28 in copper, TiN and AuAl₂, and in an earlier test by 38 in VN."}, "notes": ["The spectrum is that of independent particles, without local fields or spin–orbit coupling. The free electrons' damping isn't calculated, but taken as 0.1 eV. The transitions between bands are smeared by 0.1 eV, and their lifetimes, which would smooth peaks and dips, are left out.", "A reflectance is a flat surface's at normal incidence, and the colour is that of its mirror reflection in daylight. They and ε are means over polarisations. The film is free-standing and has that mean ε, and the sunlight is AM1.5G. The sphere is far smaller than the wavelength, and a value for a range is a mean over photon energy.", "The lowest plasmon is taken as the first energy at which ε₁ rises through zero with an ε₂ under 2, or under 5 if that zero is sharp. The strongest peak of energy loss can lie far higher. Over 8 eV ε₁ often grazes zero, so the plasmon can be many eV wide, and another zero could have counted. Its energy hasn't been tested against measurement."], "structure": {"cell": {"a": 4.189, "c": 10.406}, "sites": [["Ca", "2a", 0, 0, 0], ["Ir", "2c", 0, 0.5, 0.25], ["Pd", "2d", 0, 0.5, 0.75], ["Ge", "4e", 0, 0, 0.3767]], "relaxed_in": "r²SCAN", "starting_structure": "a calculated one from the Alexandria database"}, "values": {"unscreened_plasma_energy_of_free_electrons_eV": 4.25, "least_unscreened_plasma_energy_over_polarisations_eV": 4.08, "polarisation_of_plasmon_and_onset": "none, as they are those of the mean ε", "lowest_plasmon_eV": 15.2, "interband_onset_eV": null, "reflectance_percent": {"450 nm": 37, "550 nm": 48, "633 nm": 55, "650 nm": 56}, "permittivity_at_633_nm": {"ε1": -3.7, "ε2": 13}, "interband_ε2": {"0.5 eV": 55, "0.75 eV": 46, "1 eV": 29, "1.25 eV": 21, "1.5 eV": 15, "2 eV": 12, "3 eV": 9.0, "5 eV": 6.2}, "plasmonic_quality_−ε1/ε2_at_633_nm": 0.28, "colour_CIELAB": {"L*": 75, "a*": 0, "b*": 12, "C*": 12}, "sunlight_absorbed_by_an_opaque_piece_percent": 43, "daylight_through_a_10_nm_film_percent": 36, "width_of_hyperbolic_range_eV": 0.0, "absorption_of_a_small_sphere_in_water_um2_per_um3": {"400 to 700 nm": 23, "700 to 1350 nm": 6.5}, "mean_interband_ε2_from_800_to_2500_nm": 32}, "ground_state": {"method": "r²SCAN", "program": "dft", "energy_above_hull_meV_per_atom": 41, "magnetic_order": "none"}, "notes_on_the_results": {"notes": ["The free electrons' plasma energy is 4.25 eV (4.3 across c and 4.1 along c). The mean ε₁ first rises through zero at 2.60 eV, but with an ε₂ of 8.5 that is too damped to count as a plasmon. The lowest zero that is sharp, or has little loss, is the plasmon at 15.20 eV.", "The mean ε₂ of the transitions between bands is already over 1 at 0.3 eV, the lowest energy that is looked at, so no onset is given. A clear window, in which it stays under 1 just above the plasmon, is looked for only where the plasmon lies under 5 eV.", "At 633 nm, depending on the polarisation, it reflects 54% across c and 56% along c, a contrast of 3 points by the unrounded values.", "The absorption of a small sphere of it in water has no strong, clear peak between 0.5 and 5 eV, but rises to 57 μm² per μm³ by 5 eV. The sphere's plasmon needs ε₁ near −3.5 and a small ε₂.", "From 5.89 eV to 7.83 eV, ε₁ is negative for one polarisation and positive for another, and that is the widest of several such stretches. But to count as hyperbolic it has to be larger in size than ε₂ in both, and no such range is 0.05 eV wide. Within that stretch it comes nearest at 6.68 eV, where ε is 0.88 + 5.1i across c and −0.88 + 6.1i along c."]}, "run_times": {"this_property": ["r²SCAN single point with independent-particle optics (5 atoms, 864 k-points, 81 bands, k·p interpolation between the k-points): 70 s on 4 vCPUs (AMD EPYC)."]}}